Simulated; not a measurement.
{"formula": "BaMnP2S8", "space_group": "P-3", "property": "magnetocrystalline anisotropy and orbital moments", "method": {"name": "r²SCAN with spin–orbit coupling, in the projected form, by second variation", "program": "dft", "known_error": "On insulators with first-row d³ or high-spin d⁵ ions in our tests, it missed the measured anisotropy by up to 0.35 meV per magnetic atom. On eight of those in the DFT code, second variation missed by up to 0.13 meV, which was half of that crystal's measured value, and gave the wrong sign for one with a tiny anisotropy. r²SCAN has no unique form for spins that can tilt. On 60 random magnets with small cells, in the DFT code but with older PAW data and coarser k-meshes, the spin–orbit part in its multicollinear form, which we trust less, differed from the projected form's by a median of 21%, and had the other sign for 6. In the projected form, second variation came within 10% of self-consistent runs for 56 of the 58 of those that had both."}, "notes": ["These values belong to the calculated collinear order, which may well not be the real one, and another order would have others.", "The anisotropy is for 0 K, and includes the dipolar energy. We haven't tested the orbital moments against measurements.", "An element's sites are numbered as they come in the structure.", "The remaining notes are on the crystal's structure and ground state.", "r²SCAN can choose the wrong magnetic order, or give one to a crystal that really has none."], "caution": "Some of these results are doubtful; see the notes after them.", "values": {"anisotropy_constant_MJ_per_m3": 0.045, "anisotropy_energy_meV_per_magnetic_atom": 0.072, "easy_axis": "c", "direction_is_clear_of_the_known_error": false, "spin_magnetisation_T": 0.13, "orbital_moments_μB": {"spins along c": {"Mn": -0.001, "S1": 0.002}, "spins along a": {"Mn": 0.006, "S1": 0.0}}}, "structure": {"cell": {"a": 5.882, "c": 8.662}, "sites": [["Ba", "1a", 0, 0, 0], ["Mn", "1b", 0, 0, 0.5], ["P", "2d", "1/3", "2/3", 0.2726], ["S", "2d", "1/3", "2/3", 0.0418], ["S", "6g", 0.0026, 0.3217, 0.6657]], "relaxed_in": "r²SCAN", "starting_structure": "a calculated one from the Alexandria database"}, "ground_state": {"method": "r²SCAN", "program": "dft", "energy_above_hull_meV_per_atom": 98, "magnetic_order": "ferromagnetic", "kind_of_order_is_decided_in_this_method": false}, "notes_on_the_results": {"notes": ["Spin–orbit coupling is added to the collinear state by second variation. In r²SCAN the spin moments within atomic spheres are Mn 3.06 μB. Without spin–orbit coupling, and on a rough k-mesh, the gap is about 0.5 eV.", "The easy axis comes out as c. Spins at right angles to it, along a, cost 0.072 meV per magnetic atom more, so K = 0.045 MJ/m³. In our tests on insulators semilocal functionals have missed by as much as this K, so which direction is easiest is in some doubt.", "In meV per magnetic atom, the energy along a less that along c is made of +0.080 from spin–orbit coupling in second variation and −0.008 from the dipolar fields between the atoms (without a sample's shape). Half the change in each element's spin–orbit energy is Ba −0.005, Mn +0.083, P −0.001, S +0.004. That splits what two elements cause together equally between them, and would add up to the first part if second order were exact.", "Orbital moments are means over a site's atoms, projected on orthogonalised (Löwdin) atomic orbitals, in second variation, and positive where parallel to the atom's spin.", "The anisotropy field 2|K|/M would be 0.83 T and the hardness 1.76, but no field, magnetic hardness or energy product is given as a value where μ₀M is under 0.2 T.", "The dipolar part is summed over the spin density of the run without spin–orbit coupling. It leaves out each atom's field on itself, taking an atom to be all the points that lie nearest to it. With touching spheres as the atoms, it would be −0.009 meV per magnetic atom, in place of −0.008.", "In its projected form, r²SCAN sees the spin density only along the direction that is being tested, so a tilt of the spins away from that direction has no exchange field.", "The finest k-mesh has 576 points, with a smearing of 0.05 eV. The directions are compared by their free energies at that smearing. The PAW data and the cutoff, of 528 eV, are the defaults of the DFT code.", "The remaining notes are on the crystal's structure and ground state.", "The magnetic order is undecided, since the lowest states are too close to rank with confidence.", "The gap depends on the order: in r²SCAN and on the same k-points, another state, with opposed spins and no net moment, has a gap that is 0.06 eV wider.", "Without a U, the gap in r²SCAN of a compound with moments on an open d shell can be several times too narrow."]}, "run_times": {"this_property": ["r²SCAN single point (12 atoms, 72 k-points, spin-polarised): 16 s on 4 vCPUs (Intel Xeon).", "NumPy and SciPy, dipolar sum over the spin density: 13 s on 4 vCPUs (Intel Xeon).", "r²SCAN single point with force-theorem magnetic anisotropy, continued from the converged state, 2 runs (12 atoms, 72 k-points, spin-polarised): 38 s and 2.1 min (576-point k-mesh for the non-self-consistent bands) on 4 vCPUs (Intel Xeon).", "Together these used 13 vCPU-minutes."]}}